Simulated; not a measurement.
{"formula": "CuZn", "space_group": "Pm-3m", "property": "sound speeds, the Debye temperature, and rough estimates of the thermal conductivity", "method": {"name": "Christoffel's equation for sound, starting from the crystal as relaxed in PBE", "program": "dft", "run_in": "PBE", "by_quantity": ["Debye temperature, longitudinal speed of sound, transverse speed of sound: PBE, from the elastic constants"], "in_general": "The elastic constants, from strained cells in the ground state's own method, give the speeds and the Debye temperature. Cahill's model gives the conductivity of a glass, and Slack's formula a rough one for the crystal, with no scattering calculated and the anharmonicity guessed from Poisson's ratio. In our test on 51 measured crystals, with r²SCAN's elastic constants, Slack's was typically off by a factor of 2.6, either way. The ground state's own program gives the stresses. Our own scripts fit the elastic constants to them, and apply the published formulas."}, "structure": {"cell": {"a": 2.964}, "sites": [["Cu", "1a", 0, 0, 0], ["Zn", "1b", 0.5, 0.5, 0.5]], "relaxed_in": "PBE", "starting_structure": "a measured one from the Crystallography Open Database"}, "values": {"longitudinal_sound_speed_of_a_polycrystal_in_km/s": 4.4, "shear_sound_speed_of_a_polycrystal_in_km/s": 2.0, "Debye_mean_of_the_sound_speeds_in_km/s": 1.95, "highest_sound_speed_in_any_direction_in_km/s": 5.3, "lowest_sound_speed_in_any_direction_in_km/s": 0.78, "acoustic_impedance_of_a_polycrystal_in_MRayl": 36.2, "Debye_temperature_from_the_elastic_constants_in_K": 247, "least_lattice_thermal_conductivity_at_300_K_by_Cahill's_model_in_W/(m_K)": 0.78, "lattice_thermal_conductivity_at_300_K_by_Slack's_formula_in_W/(m_K)": null}, "notes_on_the_results": {"notes": ["Sound, from the elastic constants by the DFT code's PBE: in a polycrystal 4.40 km/s lengthwise and 2.00 in shear, from a bulk modulus of 116 GPa, a shear modulus of 32.8 GPa and a density of 8.22 g/cm³. Its acoustic impedance is 36.2 MRayl.", "The three waves' speeds in km/s are 3.86, 3.25 and 3.25 along a. Over all directions they range from 0.78 to 5.30.", "Debye temperature: 247 K, from a mean speed of 1.95 km/s, which is over the single crystal's directions and weights the slowest waves most.", "Cahill's model gives 0.78 W/(m K) at 300 K for the conductivity that its lattice would have as a glass, which is roughly the least that it could have.", "In PBE it is a metal, whose electrons carry and scatter heat, so Slack's estimate is left out."]}, "run_times": {"this_calculation": ["PBE relaxation in a fixed cell for the elastic constants, 2 runs (2 atoms, 27×27×27 k-mesh, 1 step): 4 to 8 s each on 16 vCPUs (AMD EPYC)."]}}